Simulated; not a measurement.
{"formula": "CuSb2F12", "space_group": "P-1", "property": "band gap and magnetic moments under pressure", "method": {"name": "r²SCAN+rVV10, from cells of slightly less and more volume with the shape and atoms relaxed, at 0 K", "program": "dft", "known_error": "In our tests of r²SCAN on nine mostly stiff crystals without moments, the gap's dE/d ln V was on average 1.0 eV from the measured one and its dE/dP 7 meV per GPa, though a soft crystal's error per GPa can be many times that, and those tests say nothing of a magnet's slopes."}, "notes": ["Its molecules, chains or layers are only weakly bound to one another, so the modulus, and any slope per GPa, is rough.", "The slopes leave out spin–orbit coupling, which can change them.", "The remaining notes are on the crystal's structure and ground state.", "Without a U, the gap in r²SCAN+rVV10 of a compound with moments on an open d shell can be several times too narrow.", "r²SCAN+rVV10 can choose the wrong magnetic order, or give one to a crystal that really has none."], "values": {"gap_slope_with_pressure_meV_per_GPa": -40.6, "gap_slope_with_log_volume_eV": 1.13, "least_direct_gap_slope_with_log_volume_eV": 1.17, "log_moment_slope_with_log_volume": 0.06, "hydrostatic_bulk_modulus_GPa": 28.0}, "structure": {"cell": {"a": 4.925, "b": 5.277, "c": 8.494, "alpha": 75.34, "beta": 88.61, "gamma": 63.9}, "sites": [["Cu", "1a", 0, 0, 0], ["Sb", "2i", 0.2257, 0.5126, 0.7313], ["F", "2i", 0.1914, 0.2591, 0.2783], ["F", "2i", 0.1915, 0.2524, 0.9382], ["F", "2i", 0.1945, 0.2552, 0.6271], ["F", "2i", 0.2644, 0.7372, 0.8751], ["F", "2i", 0.2952, 0.7491, 0.5501], ["F", "2i", 0.3502, 0.7251, 0.2062]], "relaxed_in": "r²SCAN+rVV10", "starting_structure": "a guess, made by putting other elements into another crystal's structure, and relaxing or resizing it with learned potentials"}, "ground_state": {"method": "r²SCAN+rVV10", "program": "dft", "energy_above_hull_meV_per_atom": 0, "band_gap_eV": 1.23, "band_gap_with_spin_orbit_eV": 1.22, "magnetic_order": "antiferromagnetic"}, "notes_on_the_results": {"notes": ["With 2% less and more volume (steps of 0.02 in ln V), and the shape and atoms relaxed, in the same magnetic order, the pressure changes by +0.61 and −0.50 GPa, which is a bulk modulus of 28.0 GPa. Each 1% of volume changes a by 0.45%, b by 0.21% and c by 0.37%, and the angles too.", "The r²SCAN+rVV10 gap changes by −21 meV when squeezed and by +24 meV when stretched, so dE/d ln V is 1.13 eV and dE/dP is −40.6 meV per GPa.", "The least direct gap changes by −22 meV when squeezed and by +25 meV when stretched, so its dE/d ln V is 1.17 eV and its dE/dP is −41.8 meV per GPa.", "The integral of the spin density's size, which is 0.07 μB per atom, changes by −0.11% when squeezed and by +0.11% when stretched, so d ln m/d ln V is 0.06."]}, "run_times": {"this_property": ["r²SCAN+rVV10 relaxation in a fixed cell, 11 runs (30 atoms, 112 k-points, spin-polarised): from 50 s (2 steps) to 2.0 min (6 steps) on 16 vCPUs (AMD EPYC), summing to 16 min.", "r²SCAN+rVV10 single point with band energies, 3 runs (30 atoms, 112 k-points, bands at 67 k-points, spin-polarised): 48 to 62 s each on 16 vCPUs (AMD EPYC), summing to 2.7 min.", "Together these used 4.9 vCPU-hours."]}}